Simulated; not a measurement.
{"formula": "Cu3PSe4", "space_group": "Pmn2_1", "property": "surface energy and band edges", "of": {"face": "(1 1 0)", "termination": "CuSe, with CuSe at 0.36 Å and Cu at 1.11 Å beneath it as cut"}, "method": {"name": "r²SCAN on a slab, with HSE06 for the band edges that are marked so", "program": "dft", "known_error": "In our tests on ten faces, ionisation energies were on average 0.4 eV off in HSE06 and 0.8 in r²SCAN, and up to 1.1 and 1.7 too low (MgO), and seven faces' affinities 0.3 and 0.4 eV off on average, and up to 0.9 and 1.2; the surface energy is untested."}, "notes": ["The cut breaks 9.3 Cu–Se (2.39 to 2.44 Å) bonds per nm², for the two new faces together.", "The slab is bare and stoichiometric. A learned potential (PET-OMat) chose its cut and starting positions, from which r²SCAN relaxed it, with its middle held. A reconstruction may have been missed.", "The remaining notes are on the crystal's structure and ground state.", "r²SCAN puts Cu's and Ag's filled d levels too high, so such a compound's gap is typically 0.6 to 1.1 eV too narrow, and can close."], "values": {"surface_energy_J_per_m2": 0.21, "ionisation_energy_eV": 4.65, "electron_affinity_eV": 4.31, "ionisation_energy_hse06_eV": 5.13, "electron_affinity_hse06_eV": 4.07, "gap_at_face_eV": 0.34, "tensile_surface_stress_averaged_over_directions_N_per_m": -0.4, "outer_atoms_move_out_from_slab_middle_A": {"Se": 0.07, "Cu": -0.74}}, "structure": {"cell": {"a": 7.675, "b": 6.668, "c": 6.377}, "sites": [["Cu", "2a", 0, 0.1539, 0], ["Cu", "4b", 0.2465, 0.3242, 0.4897], ["P", "2a", 0, 0.8275, 0.4989], ["Se", "2a", 0, 0.1453, 0.623], ["Se", "2a", 0, 0.8214, 0.1423], ["Se", "4b", 0.2427, 0.6639, 0.6168]], "relaxed_in": "r²SCAN", "starting_structure": "a measured one from the Crystallography Open Database", "slab": {"atoms": 64, "thickness_A": 20.1, "surface_cell": {"a": 6.38, "b": 10.17, "gamma": 90.0}}}, "ground_state": {"method": "r²SCAN", "program": "dft", "energy_above_hull_meV_per_atom": 0, "magnetic_order": "none"}, "run_times": {"this_property": ["The learned potential PET-OMat, first guess at the structure, which DFT may not use (16 atoms): 9 s on 4 vCPUs (AMD EPYC).", "The learned potential PET-OMat, screening and relaxations of candidate slabs, 3 runs (at most 128 atoms): from 55 s (1 face) to 7.1 min (13 faces) on 16 vCPUs (AMD EPYC), summing to 8.9 min.", "r²SCAN relaxation in a fixed cell, 9 runs (cell with vacuum): from 36 s (32 atoms, 12 k-points, 6 steps) to 4.7 min (48 atoms, 36 k-points, 8 steps) on 16 vCPUs, summing to 15 min.", "r²SCAN single point, 13 runs: from 21 s (32 atoms, 12 k-points, cell with vacuum) to 3.5 min (48 atoms, 81 k-points, cell with vacuum) on 16 vCPUs, summing to 18 min.", "r²SCAN single point, 5 runs: from 31 s (16 atoms, 5×5×5 k-mesh) to 76 s (16 atoms, 120 k-points) on 4 vCPUs, summing to 3.8 min.", "r²SCAN single point with band energies, 3 runs (cell with vacuum): from 90 s (48 atoms, 25 k-points, bands at 16 k-points) to 2.0 min (64 atoms, 15 k-points, bands at 14 k-points) on 16 vCPUs (AMD EPYC), summing to 5.3 min.", "r²SCAN single point with band energies, 2 runs (16 atoms, bands at 1 k-point): 20 s (54 k-points) and 22 s (64 k-points) on 4 vCPUs (AMD EPYC).", "HSE06 single point with band energies (16 atoms, 54 k-points, bands at 3 k-points): 78 s on 16 vCPUs (AMD EPYC).", "HSE06 single point (48 atoms, 6 k-points, cell with vacuum): 28 min on 32 vCPUs (AMD EPYC).", "HSE06 single point, 3 runs (32 atoms, cell with vacuum): from 12 min (9 k-points) to 31 min (12 k-points) on 16 vCPUs (AMD EPYC), summing to 59 min.", "Together these used 44 vCPU-hours.", "These runs were for 4 cuts of its faces together."]}}